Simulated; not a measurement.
{"formula": "Ce4Pd10In21", "space_group": "C2/m", "property": "Bader charges", "method": {"name": "r²SCAN, with Bader's analysis of the density", "program": "our DFT code", "known_error": "In our tests on over 100 crystals, our DFT code's and VASP's mean charges of an element differed by 0.01 e in the median, and by about 0.3 e at most, in perchlorates, where our DFT code's match a calculation with all the electrons."}, "notes": ["Sites are numbered by element in the order of the structure's list, and are given only where an element's atoms differ by 0.05 e or more.", "A Bader charge is not an oxidation state: in a salt it's usually smaller, and in an alloy it also counts how the atoms share the space.", "Our own script averages the atoms' charges, and gives any maximum of the density on a bond between two like atoms of a non-metal or metalloid to those atoms.", "Electrons between the atoms, as in an electride, count as an atom's unless the density has a maximum there.", "The remaining notes are on the crystal's structure and ground state.", "r²SCAN leaves the 4f electron of trivalent Ce at the Fermi level, which can make an insulator a metal. A partly filled 4f shell has several states in r²SCAN, and a calculation can end in one that is up to 0.1 eV per atom above the lowest.", "r²SCAN can give a metal moments that are too large, or that the real one lacks, and can choose the wrong order."], "caution": "The crystal's structure or ground state is in some doubt; see the notes after the results.", "values": {"mean_charges_e": {"Ce": 1.39, "Pd": -0.93, "In": 0.18}, "charges_of_unlike_sites_e": {"Pd1": -0.91, "Pd2": -0.91, "Pd3": -1.0, "Pd4": -0.94, "Pd5": -0.87, "In1": 0.25, "In2": 0.02, "In3": 0.33, "In4": 0.02, "In5": 0.18, "In6": 0.04, "In7": 0.03, "In8": 0.16, "In9": 0.3, "In10": 0.37, "In11": 0.28}, "mean_basin_volumes_Å3": {"Ce": 22.2, "Pd": 21.5, "In": 21.5}}, "structure": {"cell": {"a": 23.32, "b": 4.542, "c": 17.302, "beta": 124.64}, "sites": [["Ce", "4i", 0.2712, 0, 0.6749], ["Ce", "4i", 0.379, 0, 0.1688], ["Pd", "4i", 0.0054, 0, 0.687], ["Pd", "4i", 0.154, 0, 0.3881], ["Pd", "4i", 0.2499, 0, 0.8848], ["Pd", "4i", 0.3649, 0, 0.3953], ["Pd", "4i", 0.4756, 0, 0.8898], ["In", "2a", 0, 0, 0], ["In", "4i", 0.0424, 0, 0.8687], ["In", "4i", 0.1015, 0, 0.4968], ["In", "4i", 0.1153, 0, 0.2044], ["In", "4i", 0.1296, 0, 0.697], ["In", "4i", 0.2018, 0, 0.0013], ["In", "4i", 0.2498, 0, 0.2065], ["In", "4i", 0.2994, 0, 0.4963], ["In", "4i", 0.384, 0, 0.9477], ["In", "4i", 0.436, 0, 0.7039], ["In", "4i", 0.4908, 0, 0.4073]], "relaxed_in": "r²SCAN", "starting_structure": "a measured one from the Crystallography Open Database"}, "ground_state": {"method": "r²SCAN", "program": "our DFT code", "energy_above_hull_meV_per_atom": 0, "magnetic_order": "ferrimagnetic", "kind_of_order_is_decided_in_this_method": false}, "notes_on_the_results": {"notes": ["The remaining notes are on the crystal's structure and ground state.", "The magnetic order is undecided, since the lowest states are too close to rank with confidence.", "In its magnetic order, a distortion shifts atoms by up to 0.02 Å, which is averaged out in the structure that is given."]}, "run_times": {"this_property": ["Our DFT code, r²SCAN single point with Bader charges, with its SCF unconverged (35 atoms, 135 k-points, spin-polarised): 65 min on 16 vCPUs (Intel Xeon).", "Our DFT code, r²SCAN single point with Bader charges (35 atoms, 135 k-points, spin-polarised): 90 min on 32 vCPUs (Intel Xeon).", "Together these used 65 vCPU-hours."]}}